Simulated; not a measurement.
{"formula": "GaAlAs2", "space_group": "P-4m2", "property": "doping limits", "method": {"name": "r²SCAN supercells of the charged native defects, at one k-point, corrected for their size, and set against HSE06's band edges, with the energies of some that come near setting a limit from a larger supercell of 96 atoms", "program": "VASP 6.6.1, with our DFT code for the band edges and the permittivity, and pydefect 0.10.1 for the correction", "known_error": "Where two crystals' limits differed by 0.75 eV or more, the one with the lower value had reached the higher measured carrier density in 26 of 26 p-type pairs, mostly against three oxides, and 36 of 47 n-type ones, and in wide gaps the limits can be too hopeful by 0.7 eV or more."}, "notes": ["The limits are from vacancies of Ga, Al and As; interstitial Ga, Al and As; the antisites As on Ga, As on Al, Ga on As, Ga on Al and Al on As. Net charges are in brackets, with any spin. With its electrons paired, each is taken at its usual charges, or, if it has none, at growing charges of both signs, up to one that is too great for it, and beyond 4 only as far as its ions' full charges lead. Unpaired electrons are tried where one of those states has a level for them. A listed state needn't be the defect's stable one anywhere in the gap, and at a high charge may include carriers that the host traps beside it. The supercell has 48 atoms, and its images lie 10.6 Å apart. There, at one mean-value k-point, away from Γ, VASP relaxed 72 defect structures with PBEsol, and then, with r²SCAN, each defect's best at each charge that it held. A relaxation stops, often at its first step in the second functional, once it is predicted to gain under 4 meV more in the first or 8 meV in the second, and that gain is counted. One that runs out of steps may have up to 50 meV left. The size correction (after Kumagai and Oba) uses a static permittivity of 11.7 to 11.8 by axis.", "A limit is the Fermi level at which the first of these native defects costs nothing, and says nothing of whether a dopant dissolves or is shallow.", "The remaining notes are on the crystal's structure and ground state.", "The gap in r²SCAN is typically 20 to 30% too narrow, by our tests."], "caution": "Some of these results are doubtful; see the notes after them.", "values": {"host_band_gap_eV": 1.84, "p_type_limit_above_valence_band_eV": -0.49, "n_type_limit_below_conduction_band_eV": -0.28, "growth_for_these_limits": "the best for each doping"}, "structure": {"cell": {"a": 4.013, "c": 5.668}, "sites": [["Ga", "1a", 0, 0, 0], ["Al", "1c", 0.5, 0.5, 0.5], ["As", "2g", 0, 0.5, 0.2507]], "relaxed_in": "r²SCAN", "starting_structure": "an ordered model of a disordered alloy, made by putting other elements into a structure from the Materials Project or the Crystallography Open Database and relaxing it with the learned potential PET-OMat"}, "ground_state": {"method": "r²SCAN", "program": "our DFT code", "energy_above_hull_meV_per_atom": 4, "magnetic_order": "none"}, "notes_on_the_results": {"notes": ["Aligned by the mean electrostatic potential, HSE06's valence-band top lies 0.20 eV below r²SCAN's, and its conduction-band bottom 0.19 eV above r²SCAN's, whose gap is 1.45 eV with the supercell's settings. The chemical potentials are bounded by the crystal's competing phases, calculated in our DFT code with r²SCAN at 0 K. Any lower form of its own formula is ignored. These energies put the crystal 4 meV per atom above its competing phases of other formulas, which is within the functional's error, so it is taken as level with them, which narrows the chemical potentials' range or fixes them.", "With r²SCAN, VASP also relaxed the defects that come within 0.2 eV of setting a limit in a larger supercell, of 96 atoms whose images lie 13.9 Å apart, and corrected them likewise. That changed their energies by −0.03 eV for interstitial Al (3+), −0.01 eV for As on Al (2+), −0.02 eV for As on Ga (2+), −0.04 eV for interstitial Ga (3+), −0.05 eV for Ga on As (2−), −0.08 eV for the Al vacancy (3−) and −0.09 eV for the Ga vacancy (3−). The results include those changes, while the structures and the other defects' energies are the first cell's. The first cell alone gave a p-type limit of −0.50 eV and an n-type limit of −0.31 eV. In our tests, doubling the cell once more moved such defects' pinning levels by 0.03 eV on average, either way, and by 0.16 at most.", "p-type limit: −0.49 eV, counted from the valence-band top into the gap, and so inside the band. Only with the Fermi level there would interstitial Al (3+) and As on Al (2+) cost nothing. This is with chemical potentials, counted from the elements at 0 K, of −0.45 eV for Ga, −0.80 eV for Al and −0.45 eV for As, in equilibrium with solid AlAs from the Materials Project and solid GaAs from the Materials Project.", "In that growth, with the Fermi level at the valence-band top, the formation energies, in the order in which the donors would pin it, are 1.46 eV for interstitial Al (3+), 0.97 eV for As on Al (2+), 1.06 eV for As on Ga (2+), 1.90 eV for interstitial Ga (3+), 2.38 eV for the As vacancy (3+), 2.07 eV for interstitial Al (2+, spin 1/2), 3.29 eV for interstitial As (3+), 2.21 eV for interstitial Ga (2+, spin 1/2), 2.56 eV for the As vacancy (2+, spin 1/2), 1.49 eV for As on Al (+, spin 1/2), 1.49 eV for As on Ga (+, spin 1/2), 3.47 eV for interstitial As (2+, spin 1/2), 2.08 eV for interstitial Ga (+), 2.58 eV for the As vacancy (+) and 3.54 eV for interstitial As (+). Where a defect costs more at a greater charge, by these energies it never takes that charge with the Fermi level in the gap. Interstitial Al (3+) has 4 As at 2.45 to 2.48 Å, 2 Ga at 2.95 to 2.98 Å and 4 Al at 2.96 Å.", "n-type limit: −0.28 eV, counted from the conduction-band bottom into the gap, and so inside the band. Only with the Fermi level there would the Al vacancy (3−), Ga on As (2−) and the Ga vacancy (3−) cost nothing. By HSE06's edges that is too near the edge to tell whether n-type doping is hindered. This is with chemical potentials, counted from the elements at 0 K, of −0.11 eV for Ga, −0.46 eV for Al and −0.80 eV for As, in equilibrium with solid AlAs from the Materials Project and solid GaAs from the Materials Project.", "In that growth, with the Fermi level at the conduction-band bottom, the formation energies, in the order in which the acceptors would pin it, are 0.84 eV for the Al vacancy (3−), 0.56 eV for Ga on As (2−), 0.85 eV for the Ga vacancy (3−), 1.50 eV for the Al vacancy (2−, spin 1/2), 1.51 eV for the Ga vacancy (2−, spin 1/2), 2.28 eV for the As vacancy (3−), 3.31 eV for the As vacancy (4−, spin 1/2), 1.69 eV for Al on As (2−), 2.41 eV for the As vacancy (2−, spin 1/2), 1.24 eV for Ga on As (−, spin 1/2), 5.08 eV for interstitial As (3−), 2.28 eV for Al on As (−, spin 1/2), 2.48 eV for the As vacancy (−) and 3.12 eV for interstitial As (−). Where a defect costs more at a greater charge, by these energies it never takes that charge with the Fermi level in the gap. Around the Al vacancy (3−), its 4 nearest As (at first 2.45 Å away) move about 0.2 Å inwards.", "Interstitial As (2−), Ga on Al (2−) and Ga on Al (−) are left out, since each doesn't hold that charge here, and gives electrons to the conduction band or to distant atoms. Whether a defect holds a charge was tested only in PBEsol or r²SCAN, so a state that is left out might be held with the Fermi level between r²SCAN's band edge and HSE06's. The n-type limit lies beyond r²SCAN's own band edge, so such a state could pin the Fermi level sooner. A hole or an electron in a wide orbital that is made of a band's own states is taken to move with that band's edge from r²SCAN to HSE06. The formation energies above include that change, which is 0.19 eV for the As vacancy (4−, spin 1/2).", "Another form of this crystal is 1 meV per atom lower, so this one may be unstable to a distortion that this supercell can't hold."]}, "run_times": {"this_property": ["Our DFT code, r²SCAN single point (4 atoms, 96 k-points): 5 s on 4 vCPUs (AMD EPYC).", "Our DFT code, HSE06 single point with band energies (4 atoms, 245 k-points, bands at 2 k-points): 21 s on 16 vCPUs (AMD EPYC).", "Our DFT code, r²SCAN single point with band energies (4 atoms, 245 k-points, bands at 4 k-points): 5 s on 4 vCPUs (AMD EPYC).", "Our DFT code, r²SCAN DFPT Γ-point phonons, permittivity and Born charges with their ground state (4 atoms, 150 k-points, 968-point k-mesh for the density and further k-points of its own for the field's response): 52 s on 4 vCPUs (AMD EPYC).", "pydefect, finite-size charge corrections, 108 runs: 2 to 3 s each on 4 vCPUs, summing to 4.0 min.", "Its runs, timed or not, include those on the perfect crystal, and any on an element, but not those behind its hull of competing phases."]}}